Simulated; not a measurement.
{"formula": "BaIn6Ge2", "space_group": "P4/mmm", "property": "band gap", "method": {"name": "HSE06, without phonons or spin–orbit coupling", "program": "dft", "known_error": "In our tests HSE06 closed several narrow gaps, of up to 0.3 eV, and an optical one of 0.75 eV. A zero can also be false where the real crystal has a lower symmetry."}, "structure": {"cell": {"a": 4.638, "c": 11.24}, "sites": [["Ba", "1a", 0, 0, 0], ["In", "1b", 0, 0, 0.5], ["In", "1d", 0.5, 0.5, 0.5], ["In", "4i", 0, 0.5, 0.2774], ["Ge", "2h", 0.5, 0.5, 0.1128]], "relaxed_in": "r²SCAN", "starting_structure": "a calculated one from the Alexandria database"}, "values": {"band_gap_eV": 0.0, "band_gap_with_spin_orbit_eV": null}, "ground_state": {"method": "r²SCAN", "program": "dft", "energy_above_hull_meV_per_atom": 108, "band_gap_eV": 0.0, "magnetic_order": "none"}, "notes_on_the_results": {"notes": ["HSE06 with spin–orbit coupling wasn't run, since so plain a metal would have no gap with it either."]}, "run_times": {"this_property": ["HSE06 single point with band energies (9 atoms, 64 k-points, bands at 7 k-points): 22 s on 16 vCPUs (AMD EPYC)."]}}